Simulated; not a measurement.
{"formula": "LaAg(SO4)2", "space_group": "P-1", "property": "band gap under pressure", "method": {"name": "r²SCAN, from cells of slightly less and more volume with the shape and atoms relaxed, at 0 K", "program": "dft", "known_error": "In our tests of r²SCAN on nine mostly stiff crystals without moments, the gap's dE/d ln V was on average 1.0 eV from the measured one and its dE/dP 7 meV per GPa, though a soft crystal's error per GPa can be many times that."}, "notes": ["The remaining notes are on the crystal's structure and ground state.", "r²SCAN puts Cu's and Ag's filled d levels too high, so such a compound's gap is typically 0.8 to 1.5 eV too narrow, and can close."], "structure": {"cell": {"a": 6.503, "b": 6.774, "c": 7.147, "alpha": 87.03, "beta": 88.68, "gamma": 78.06}, "sites": [["Ag", "2i", 0.0825, 0.2183, 0.1524], ["La", "2i", 0.3773, 0.2709, 0.6773], ["S", "2i", 0.1229, 0.7016, 0.3374], ["S", "2i", 0.4011, 0.798, 0.8208], ["O", "2i", 0.013, 0.6207, 0.1882], ["O", "2i", 0.0375, 0.2319, 0.5164], ["O", "2i", 0.226, 0.866, 0.2658], ["O", "2i", 0.2378, 0.9771, 0.8641], ["O", "2i", 0.3002, 0.5427, 0.4126], ["O", "2i", 0.3032, 0.6243, 0.7946], ["O", "2i", 0.4395, 0.253, 0.0311], ["O", "2i", 0.4953, 0.1404, 0.3561]], "relaxed_in": "r²SCAN", "starting_structure": "a guess, made by putting other elements into another crystal's structure, and relaxing or resizing it with learned potentials"}, "values": {"gap_slope_with_pressure_meV_per_GPa": 21.2, "gap_slope_with_log_volume_eV": -1.53, "least_direct_gap_slope_with_log_volume_eV": -1.5, "hydrostatic_bulk_modulus_GPa": 72.4}, "ground_state": {"method": "r²SCAN", "program": "dft", "energy_above_hull_meV_per_atom": 0, "band_gap_eV": 4.12, "magnetic_order": "none"}, "notes_on_the_results": {"notes": ["With 2% less and more volume (steps of 0.02 in ln V), and the shape and atoms relaxed, the pressure changes by +1.55 and −1.34 GPa, which is a bulk modulus of 72.4 GPa. Each 1% of volume changes a by 0.19%, b by 0.43% and c by 0.38%, and the angles too.", "The r²SCAN gap changes by +31 meV when squeezed and by −30 meV when stretched, so dE/d ln V is −1.53 eV and dE/dP is 21.2 meV per GPa.", "The least direct gap changes by +30 meV when squeezed and by −30 meV when stretched, so its dE/d ln V is −1.50 eV and its dE/dP is 20.7 meV per GPa."]}, "run_times": {"this_property": ["r²SCAN relaxation in a fixed cell, 11 runs (24 atoms, 144 k-points): from 31 s (3 steps) to 59 s (6 steps) on 16 vCPUs (AMD EPYC), summing to 8.5 min.", "r²SCAN single point with band energies, 3 runs (24 atoms, 36 k-points, bands at 70 k-points): 10 to 18 s each on 16 vCPUs, summing to 42 s.", "Together these used 2.5 vCPU-hours."]}}